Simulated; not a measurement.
{"material": "amorphous Al₀.₆Ge₀.₄O₁.₇ on Si", "family": "amorphous insulators on silicon, germanium and other cubic channels", "design": {"channel": "Si", "host": "Al", "guest": "Ge", "share": 0.4, "nitrogen": 0}, "what": "one periodic stack of amorphous Al₀.₆Ge₀.₄O₁.₇ and Si(001), with two interfaces", "formula": "Al30Ge20O101Si88", "method": "A stack is periodic, with two abrupt interfaces on Si(001), and has no native oxide, interlayer, hydrogen or fixed charge. The insulator has just enough extra anions to take the electrons of the faces' cut bonds. The insulator was melted and quenched between the faces by the learned potential PET-MAD, with every mass set to 25 u, under restraints that keep the channel whole, its back bonds free of anions, the anions apart and the film unpolarised. Then r²SCAN relaxed it for up to about eight steps at one k-point, with the channel's inner planes held, and lined up the two sides by the potentials at their atoms. The insulator's edges are medians over 6 cells of the glass alone, which PET-MAD quenched and r²SCAN relaxed. They are from PBE0 with 1/ε∞ of exact exchange, in one snapshot of PET-MAD's zero-point and 300 K vibrations. The channel's edges are HSE06's at r²SCAN's lattice, with the valence edge raised as spin–orbit coupling raises r²SCAN's. The code is our DFT code, but for the channel's lattice and spin–orbit shift and the glass's ε∞, which are VASP's.", "check_against_measurements": {"summary": "This method failed its check, against internal photoemission from one group on 12 channels and photoemission from seven groups on silicon. Between channels, a change in the insulator's conduction edge over the channel's valence edge was 0.68 eV off (root mean square), where 0.5 was allowed and predicting no change gives 0.70. A change of insulator was 0.69 eV off for electrons, against 0.64, and 0.87 for holes, against 0.92. Without silica, both were about twice as far off as predicting no change. Against internal photoemission, the conduction edges of insulators other than silica lay 0.5 eV too low on silicon, on average, and 0.5 eV too high on germanium. Barriers for holes were 0.7 eV too high on average, and Al₂O₃'s and HfO₂'s on silicon 0.9 to 2.3 eV too high. Nine of the alloy channels weren't compared, SiGe among them. The channel's gap, which the barrier for electrons subtracts, is unchecked, as are the density, the permittivity and the bonds.", "properties": {}}, "caveats": ["The potential feels no long-range field, and it sets where the ions near the interface end up, and so the interface's dipole. Melting eight pairs again in r²SCAN moved their mean barriers by up to 0.7 eV, and the standard errors leave that out.", "A stack has a gap if r²SCAN gives it over 0.3 eV at its one k-point. The others are averaged in, and the mean is unsound if they are the majority.", "By our own rule, a cell is partly crystallised if its cations' strongest Bragg peak is over half a perfect crystal's. Glassy ones have 0.15 to 0.4 of it, and some lie between.", "The hybrid's gaps of these glasses can miss those of real films by about 2 eV either way. Silica's is 9.9 eV against a measured 8.9 (Afanas'ev and Stesmans, 2000)."], "why_null": "On silicon, melts by this potential put the conduction edges of Al₂O₃, AlN and ZrO₂ 0.9 to 1.7 eV below those from internal photoemission, so such melts' barriers are left null where the cations are mostly Al or mostly Zr.", "against_photoemission": "This very pair wasn't compared. In the check's Al₂O₃ on Si, the insulator's conduction edge over the channel's valence edge is 1.37 eV below the median of 4 series of measurements (whose values span 0.6 eV), and the barrier for holes is 1.87 eV above the median of 6 series of measurements (whose values span 1.0 eV). This design may miss by another amount.", "this_stack": {"electron_barrier_ev": null, "hole_barrier_ev": null, "r2scan_gap_at_one_k_point_ev": 0.132}, "mean_of_all_stacks": {"electron_barrier_ev": null, "hole_barrier_ev": null, "percent_with_a_gap": 0.0}, "partly_crystallised": false, "strongest_bragg_peak_of_the_cations": 0.291, "mean_atom_of_the_channel_faces": {"bonds_to_insulator_anions": 2.125, "bonds_to_insulator_cations": 0.062, "bonds_along_the_face": 0.0, "share_with_under_four_bonds": 0.0}, "largest_force_left_ev_angstrom": 0.102, "quench_ps": 14.1, "structure_from_learned_potential": {"lattice_angstrom": [[10.88, 0.0, 0.0], [0.0, 10.88, 0.0], [0.0, 0.0, 32.813]], "sites_fractional": [["Si", 0.9975, 0.9982, 0.4039], ["Si", 0.1995, 0.1994, 0.4214], ["Si", 0.0198, 0.5165, 0.4157], ["Si", 0.2272, 0.7206, 0.4154], ["Si", 0.5233, 0.0211, 0.413], ["Si", 0.7192, 0.2355, 0.4197], ["Si", 0.4977, 0.4805, 0.4257], ["Si", 0.7922, 0.8016, 0.4176], ["Si", 0.1239, 0.3657, 0.3763], ["Si", 0.3662, 0.1246, 0.3764], ["Si", 0.1303, 0.8655, 0.3699], ["Si", 0.378, 0.6111, 0.3775], ["Si", 0.6183, 0.375, 0.375], ["Si", 0.8643, 0.1349, 0.3724], ["Si", 0.6341, 0.8795, 0.3728], ["Si", 0.8761, 0.632, 0.3763], ["Si", 0.9978, 0.2525, 0.332], ["Si", 0.2532, 0.9988, 0.3315], ["Si", 0.9976, 0.746, 0.3306], ["Si", 0.2501, 0.494, 0.3337], ["Si", 0.494, 0.2497, 0.3333], ["Si", 0.7504, 0.0034, 0.3301], ["Si", 0.5002, 0.7465, 0.3348], ["Si", 0.749, 0.5018, 0.3346], ["Si", 0.125, 0.125, 0.2901], ["Si", 0.375, 0.375, 0.2901], ["Si", 0.125, 0.625, 0.2901], ["Si", 0.375, 0.875, 0.2901], ["Si", 0.625, 0.125, 0.2901], ["Si", 0.875, 0.375, 0.2901], ["Si", 0.625, 0.625, 0.2901], ["Si", 0.875, 0.875, 0.2901], ["Si", 0.0, 0.0, 0.2487], ["Si", 0.25, 0.25, 0.2487], ["Si", 0.0, 0.5, 0.2487], ["Si", 0.25, 0.75, 0.2487], ["Si", 0.5, 0.0, 0.2487], ["Si", 0.75, 0.25, 0.2487], ["Si", 0.5, 0.5, 0.2487], ["Si", 0.75, 0.75, 0.2487], ["Si", 0.125, 0.375, 0.2072], ["Si", 0.375, 0.125, 0.2072], ["Si", 0.125, 0.875, 0.2072], ["Si", 0.375, 0.625, 0.2072], ["Si", 0.625, 0.375, 0.2072], ["Si", 0.875, 0.125, 0.2072], ["Si", 0.625, 0.875, 0.2072], ["Si", 0.875, 0.625, 0.2072], ["Si", 0.0, 0.25, 0.1658], ["Si", 0.25, 0.0, 0.1658], ["Si", 0.0, 0.75, 0.1658], ["Si", 0.25, 0.5, 0.1658], ["Si", 0.5, 0.25, 0.1658], ["Si", 0.75, 0.0, 0.1658], ["Si", 0.5, 0.75, 0.1658], ["Si", 0.75, 0.5, 0.1658], ["Si", 0.125, 0.125, 0.1243], ["Si", 0.375, 0.375, 0.1243], ["Si", 0.125, 0.625, 0.1243], ["Si", 0.375, 0.875, 0.1243], ["Si", 0.625, 0.125, 0.1243], ["Si", 0.875, 0.375, 0.1243], ["Si", 0.625, 0.625, 0.1243], ["Si", 0.875, 0.875, 0.1243], ["Si", 0.9965, 0.994, 0.0821], ["Si", 0.2551, 0.2485, 0.0834], ["Si", 0.0017, 0.5016, 0.0847], ["Si", 0.2506, 0.7524, 0.0812], ["Si", 0.495, 0.0036, 0.0815], ["Si", 0.7463, 0.2496, 0.0849], ["Si", 0.501, 0.5025, 0.082], ["Si", 0.7534, 0.7453, 0.0802], ["Si", 0.1319, 0.3815, 0.0456], ["Si", 0.3733, 0.1325, 0.0374], ["Si", 0.123, 0.8738, 0.0378], ["Si", 0.3702, 0.6204, 0.0398], ["Si", 0.6311, 0.3741, 0.0425], ["Si", 0.8559, 0.1144, 0.0445], ["Si", 0.6167, 0.8701, 0.0424], ["Si", 0.887, 0.6147, 0.0384], ["Si", 0.9916, 0.251, 0.0147], ["Si", 0.195, 0.0481, 0.9982], ["Si", 0.0384, 0.7084, 0.9946], ["Si", 0.2498, 0.4797, 0.9933], ["Si", 0.4803, 0.2973, 0.9939], ["Si", 0.7224, 0.0016, 0.9973], ["Si", 0.4814, 0.7594, 0.9973], ["Si", 0.7927, 0.4546, 0.9994], ["O", 0.393, 0.4191, 0.9962], ["O", 0.2642, 0.8219, 0.7179], ["Al", 0.5105, 0.9783, 0.8706], ["O", 0.2158, 0.4092, 0.9474], ["Al", 0.5181, 0.6886, 0.6412], ["O", 0.5082, 0.4211, 0.7706], ["O", 0.5503, 0.9563, 0.5581], ["Ge", 0.5411, 0.698, 0.7359], ["O", 0.0114, 0.8254, 0.7398], ["O", 0.9205, 0.6938, 0.6611], ["O", 0.5056, 0.8127, 0.8861], ["O", 0.1523, 0.5776, 0.7163], ["Al", 0.8004, 0.2453, 0.7801], ["O", 0.5163, 0.0521, 0.668], ["O", 0.3555, 0.3655, 0.6951], ["O", 0.0245, 0.5234, 0.7918], ["O", 0.717, 0.3485, 0.8824], ["O", 0.8499, 0.5573, 0.5875], ["Al", 0.8472, 0.4113, 0.4882], ["O", 0.9801, 0.9206, 0.8943], ["Ge", 0.9772, 0.0932, 0.8813], ["O", 0.8122, 0.8081, 0.7933], ["O", 0.7665, 0.37, 0.7513], ["O", 0.411, 0.8638, 0.6278], ["O", 0.4015, 0.5867, 0.8318], ["O", 0.7467, 0.1616, 0.6263], ["Al", 0.3861, 0.5182, 0.7844], ["Al", 0.6642, 0.4716, 0.7716], ["O", 0.6954, 0.1176, 0.7043], ["Ge", 0.1584, 0.9284, 0.7049], ["O", 0.9742, 0.7437, 0.9528], ["Ge", 0.9039, 0.1697, 0.6233], ["O", 0.3952, 0.6269, 0.741], ["O", 0.0481, 0.7462, 0.8327], ["O", 0.4983, 0.7515, 0.5048], ["O", 0.9726, 0.7216, 0.541], ["O", 0.7417, 0.4964, 0.9561], ["Al", 0.277, 0.6667, 0.7028], ["O", 0.16, 0.5562, 0.8759], ["Ge", 0.6136, 0.7279, 0.9124], ["Al", 0.11, 0.8601, 0.8692], ["O", 0.9037, 0.902, 0.4273], ["O", 0.1511, 0.6101, 0.9749], ["O", 0.2718, 0.7774, 0.4587], ["Al", 0.3582, 0.2994, 0.4934], ["O", 0.7987, 0.919, 0.7017], ["Al", 0.6404, 0.423, 0.9231], ["O", 0.3849, 0.2147, 0.9554], ["O", 0.7629, 0.3011, 0.4603], ["Al", 0.0976, 0.6878, 0.5688], ["O", 0.1616, 0.1777, 0.8069], ["O", 0.6219, 0.1236, 0.4296], ["O", 0.4336, 0.3872, 0.8921], ["Al", 0.9219, 0.8145, 0.6942], ["Al", 0.9497, 0.4229, 0.5783], ["O", 0.0885, 0.5152, 0.5781], ["Ge", 0.0454, 0.5801, 0.8409], ["O", 0.6504, 0.5773, 0.7289], ["O", 0.0177, 0.9706, 0.8106], ["O", 0.5836, 0.1293, 0.8873], ["Al", 0.9681, 0.8278, 0.7907], ["Ge", 0.8109, 0.4334, 0.846], ["O", 0.2047, 0.0001, 0.953], ["O", 0.9063, 0.3626, 0.5335], ["O", 0.6682, 0.1851, 0.807], ["Al", 0.8476, 0.0784, 0.7085], ["O", 0.1232, 0.6201, 0.4283], ["O", 0.094, 0.0908, 0.4276], ["O", 0.0582, 0.3337, 0.7313], ["O", 0.6952, 0.7282, 0.5405], ["O", 0.0352, 0.9081, 0.6699], ["O", 0.5308, 0.5236, 0.6568], ["Al", 0.3104, 0.8996, 0.9312], ["O", 0.679, 0.7099, 0.6351], ["Ge", 0.428, 0.5476, 0.8808], ["Ge", 0.3117, 0.312, 0.9181], ["O", 0.9951, 0.0537, 0.602], ["Ge", 0.3891, 0.8518, 0.4843], ["Al", 0.656, 0.4641, 0.6873], ["Al", 0.7098, 0.1899, 0.8608], ["Al", 0.6199, 0.1953, 0.6597], ["Al", 0.5582, 0.7954, 0.5552], ["O", 0.9644, 0.453, 0.4545], ["O", 0.5933, 0.3216, 0.6977], ["O", 0.8178, 0.9405, 0.9666], ["Al", 0.2008, 0.6333, 0.9206], ["O", 0.8999, 0.3482, 0.9906], ["O", 0.4623, 0.9522, 0.4513], ["O", 0.5107, 0.2729, 0.6272], ["O", 0.4317, 0.3801, 0.4533], ["O", 0.8695, 0.2951, 0.8262], ["O", 0.9685, 0.3145, 0.6168], ["O", 0.238, 0.2329, 0.4663], ["Al", 0.5199, 0.1267, 0.9357], ["O", 0.1582, 0.8134, 0.6013], ["O", 0.6248, 0.9599, 0.8331], ["O", 0.1401, 0.0623, 0.7336], ["O", 0.3727, 0.8341, 0.976], ["O", 0.2288, 0.0104, 0.6578], ["O", 0.7085, 0.5211, 0.819], ["O", 0.6026, 0.9662, 0.7577], ["Al", 0.1016, 0.9534, 0.6222], ["Al", 0.3195, 0.7446, 0.6051], ["O", 0.7613, 0.7684, 0.9022], ["Al", 0.8755, 0.8469, 0.928], ["O", 0.2447, 0.2203, 0.8818], ["O", 0.5865, 0.5663, 0.8978], ["O", 0.9172, 0.5295, 0.8691], ["Al", 0.6501, 0.6657, 0.4878], ["O", 0.4489, 0.1712, 0.7545], ["O", 0.9027, 0.1283, 0.7594], ["Ge", 0.8051, 0.6134, 0.6365], ["Ge", 0.4256, 0.3925, 0.6472], ["O", 0.0902, 0.1575, 0.9928], ["O", 0.7309, 0.7746, 0.4599], ["O", 0.8193, 0.0926, 0.8805], ["O", 0.5812, 0.3031, 0.9546], ["Ge", 0.3866, 0.0149, 0.6375], ["O", 0.4417, 0.1831, 0.5179], ["O", 0.4761, 0.6966, 0.5884], ["O", 0.5739, 0.5774, 0.4511], ["O", 0.9522, 0.1582, 0.6777], ["O", 0.4199, 0.0681, 0.8301], ["O", 0.5514, 0.802, 0.6961], ["O", 0.3496, 0.0919, 0.5926], ["O", 0.5879, 0.7152, 0.9656], ["O", 0.2958, 0.4055, 0.5276], ["O", 0.2559, 0.4321, 0.7803], ["O", 0.3031, 0.4341, 0.6157], ["O", 0.7733, 0.5537, 0.501], ["Ge", 0.1253, 0.4656, 0.7525], ["Ge", 0.0969, 0.2737, 0.6805], ["O", 0.2589, 0.649, 0.5633], ["O", 0.6093, 0.0732, 0.9764], ["O", 0.325, 0.9398, 0.5233], ["Al", 0.8332, 0.6481, 0.5411], ["Al", 0.5374, 0.0948, 0.7891], ["Ge", 0.427, 0.0523, 0.5462], ["Ge", 0.0579, 0.0911, 0.7781], ["Ge", 0.2656, 0.1116, 0.8425], ["Al", 0.6255, 0.9629, 0.7026], ["O", 0.5678, 0.7363, 0.7865], ["O", 0.4223, 0.0063, 0.9157], ["O", 0.3583, 0.6072, 0.9236], ["O", 0.7903, 0.4747, 0.662], ["Al", 0.4633, 0.309, 0.7311], ["O", 0.2028, 0.7902, 0.908], ["O", 0.3417, 0.6649, 0.654], ["Ge", 0.6661, 0.8614, 0.7949], ["Ge", 0.25, 0.4838, 0.5688], ["O", 0.2226, 0.9684, 0.86]]}, "structure_after_r2scan": {"lattice_angstrom": [[10.88, 0.0, 0.0], [0.0, 10.88, 0.0], [0.0, 0.0, 32.813]], "sites_fractional": [["Si", 0.001, 0.0001, 0.4031], ["Si", 0.2026, 0.203, 0.4199], ["Si", 0.0224, 0.5193, 0.4149], ["Si", 0.2317, 0.7229, 0.4143], ["Si", 0.5272, 0.0219, 0.4129], ["Si", 0.7246, 0.2366, 0.4186], ["Si", 0.5044, 0.4841, 0.4253], ["Si", 0.7943, 0.8027, 0.4172], ["Si", 0.1253, 0.3674, 0.3753], ["Si", 0.3692, 0.1254, 0.3759], ["Si", 0.1339, 0.8669, 0.3691], ["Si", 0.3819, 0.6122, 0.3766], ["Si", 0.6223, 0.3769, 0.3741], ["Si", 0.8664, 0.1365, 0.3713], ["Si", 0.6352, 0.8791, 0.3724], ["Si", 0.8766, 0.6335, 0.3758], ["Si", 0.9995, 0.2538, 0.3316], ["Si", 0.2551, 0.0007, 0.3313], ["Si", 0.9992, 0.7475, 0.3309], ["Si", 0.2517, 0.4954, 0.3337], ["Si", 0.4962, 0.2508, 0.3334], ["Si", 0.7513, 0.0038, 0.3304], ["Si", 0.5016, 0.7474, 0.3344], ["Si", 0.7511, 0.5034, 0.334], ["Si", 0.125, 0.125, 0.2901], ["Si", 0.375, 0.375, 0.2901], ["Si", 0.125, 0.625, 0.2901], ["Si", 0.375, 0.875, 0.2901], ["Si", 0.625, 0.125, 0.2901], ["Si", 0.875, 0.375, 0.2901], ["Si", 0.625, 0.625, 0.2901], ["Si", 0.875, 0.875, 0.2901], ["Si", 0.0, 0.0, 0.2487], ["Si", 0.25, 0.25, 0.2487], ["Si", 0.0, 0.5, 0.2487], ["Si", 0.25, 0.75, 0.2487], ["Si", 0.5, 0.0, 0.2487], ["Si", 0.75, 0.25, 0.2487], ["Si", 0.5, 0.5, 0.2487], ["Si", 0.75, 0.75, 0.2487], ["Si", 0.125, 0.375, 0.2072], ["Si", 0.375, 0.125, 0.2072], ["Si", 0.125, 0.875, 0.2072], ["Si", 0.375, 0.625, 0.2072], ["Si", 0.625, 0.375, 0.2072], ["Si", 0.875, 0.125, 0.2072], ["Si", 0.625, 0.875, 0.2072], ["Si", 0.875, 0.625, 0.2072], ["Si", 0.0, 0.25, 0.1658], ["Si", 0.25, 0.0, 0.1658], ["Si", 0.0, 0.75, 0.1658], ["Si", 0.25, 0.5, 0.1658], ["Si", 0.5, 0.25, 0.1658], ["Si", 0.75, 0.0, 0.1658], ["Si", 0.5, 0.75, 0.1658], ["Si", 0.75, 0.5, 0.1658], ["Si", 0.125, 0.125, 0.1243], ["Si", 0.375, 0.375, 0.1243], ["Si", 0.125, 0.625, 0.1243], ["Si", 0.375, 0.875, 0.1243], ["Si", 0.625, 0.125, 0.1243], ["Si", 0.875, 0.375, 0.1243], ["Si", 0.625, 0.625, 0.1243], ["Si", 0.875, 0.875, 0.1243], ["Si", 0.9956, 0.9953, 0.0821], ["Si", 0.2542, 0.2506, 0.0834], ["Si", 0.0002, 0.5029, 0.0844], ["Si", 0.2506, 0.7532, 0.0811], ["Si", 0.4969, 0.0022, 0.0813], ["Si", 0.7458, 0.2499, 0.0849], ["Si", 0.5004, 0.5028, 0.0818], ["Si", 0.7533, 0.744, 0.0801], ["Si", 0.1325, 0.3851, 0.0458], ["Si", 0.3729, 0.1317, 0.0384], ["Si", 0.123, 0.8748, 0.0383], ["Si", 0.3716, 0.6226, 0.0395], ["Si", 0.6297, 0.3741, 0.0428], ["Si", 0.8563, 0.1161, 0.0446], ["Si", 0.618, 0.8683, 0.0418], ["Si", 0.8847, 0.6135, 0.0373], ["Si", 0.9909, 0.2554, 0.0152], ["Si", 0.1952, 0.0504, 0.9999], ["Si", 0.0417, 0.7081, 0.9957], ["Si", 0.2535, 0.4824, 0.9939], ["Si", 0.4803, 0.2904, 0.9948], ["Si", 0.7263, 0.0007, 0.9982], ["Si", 0.4799, 0.7623, 0.9965], ["Si", 0.7885, 0.4519, 0.9981], ["O", 0.3936, 0.4133, 0.9947], ["O", 0.2742, 0.8246, 0.7171], ["Al", 0.5123, 0.977, 0.8716], ["O", 0.2185, 0.4153, 0.9474], ["Al", 0.5281, 0.6543, 0.6391], ["O", 0.4999, 0.4086, 0.769], ["O", 0.5551, 0.9563, 0.5555], ["Ge", 0.5447, 0.6951, 0.7361], ["O", 0.0098, 0.8044, 0.7426], ["O", 0.9282, 0.688, 0.6605], ["O", 0.5175, 0.8125, 0.8828], ["O", 0.1563, 0.581, 0.7131], ["Al", 0.8055, 0.2505, 0.7789], ["O", 0.5234, 0.0418, 0.6656], ["O", 0.356, 0.3418, 0.6937], ["O", 0.024, 0.5461, 0.7911], ["O", 0.716, 0.3445, 0.8817], ["O", 0.8541, 0.5447, 0.5893], ["Al", 0.8533, 0.4116, 0.4879], ["O", 0.9776, 0.9285, 0.8975], ["Ge", 0.9661, 0.1022, 0.9056], ["O", 0.8131, 0.8069, 0.7991], ["O", 0.7503, 0.3662, 0.7472], ["O", 0.4035, 0.872, 0.6197], ["O", 0.403, 0.5723, 0.8303], ["O", 0.7531, 0.1581, 0.6228], ["Al", 0.3799, 0.5096, 0.7825], ["Al", 0.6525, 0.4645, 0.7733], ["O", 0.7065, 0.1075, 0.7007], ["Ge", 0.1763, 0.9375, 0.7035], ["O", 0.9777, 0.7413, 0.9534], ["Ge", 0.9103, 0.1603, 0.6235], ["O", 0.3978, 0.6232, 0.7408], ["O", 0.0452, 0.7473, 0.8368], ["O", 0.5042, 0.7496, 0.5051], ["O", 0.9778, 0.7087, 0.5427], ["O", 0.7289, 0.4887, 0.9554], ["Al", 0.2845, 0.6685, 0.7024], ["O", 0.1578, 0.554, 0.8772], ["Ge", 0.6185, 0.7277, 0.9121], ["Al", 0.103, 0.875, 0.8685], ["O", 0.9058, 0.9036, 0.4251], ["O", 0.1573, 0.6144, 0.9754], ["O", 0.2804, 0.7777, 0.4571], ["Al", 0.3642, 0.3005, 0.4923], ["O", 0.8104, 0.91, 0.7019], ["Al", 0.6266, 0.4148, 0.9221], ["O", 0.3835, 0.2107, 0.9548], ["O", 0.7699, 0.3033, 0.4586], ["Al", 0.1022, 0.6782, 0.5713], ["O", 0.1613, 0.1774, 0.8076], ["O", 0.6261, 0.1258, 0.4274], ["O", 0.4501, 0.3932, 0.8981], ["Al", 0.9339, 0.8034, 0.6961], ["Al", 0.958, 0.4147, 0.5784], ["O", 0.0974, 0.5057, 0.5801], ["Ge", 0.0433, 0.5827, 0.8428], ["O", 0.6478, 0.5691, 0.7306], ["O", 0.0325, 0.9564, 0.8114], ["O", 0.5981, 0.1171, 0.8899], ["Al", 0.9693, 0.8164, 0.7927], ["Ge", 0.8079, 0.436, 0.8465], ["O", 0.2014, 0.0057, 0.9541], ["O", 0.9161, 0.3619, 0.5324], ["O", 0.6745, 0.1898, 0.8072], ["Al", 0.8568, 0.0684, 0.7096], ["O", 0.1264, 0.6232, 0.4256], ["O", 0.0971, 0.0945, 0.4256], ["O", 0.038, 0.3525, 0.7298], ["O", 0.7015, 0.7268, 0.5412], ["O", 0.048, 0.9002, 0.6724], ["O", 0.5427, 0.5005, 0.6584], ["Al", 0.3033, 0.9057, 0.9313], ["O", 0.6848, 0.6904, 0.636], ["Ge", 0.4337, 0.5512, 0.8802], ["Ge", 0.3173, 0.3173, 0.9203], ["O", 0.9994, 0.0425, 0.6025], ["Ge", 0.3963, 0.8506, 0.4842], ["Al", 0.6723, 0.44, 0.6941], ["Al", 0.7133, 0.1864, 0.861], ["Al", 0.6269, 0.1816, 0.6573], ["Al", 0.564, 0.7947, 0.5558], ["O", 0.9683, 0.4576, 0.454], ["O", 0.5894, 0.3025, 0.6956], ["O", 0.8212, 0.9496, 0.9646], ["Al", 0.2013, 0.64, 0.92], ["O", 0.8978, 0.3475, 0.9893], ["O", 0.4722, 0.9498, 0.4512], ["O", 0.5168, 0.2566, 0.6245], ["O", 0.4402, 0.3827, 0.4528], ["O", 0.8807, 0.3191, 0.8199], ["O", 0.9776, 0.3039, 0.6159], ["O", 0.2421, 0.2402, 0.4642], ["Al", 0.5229, 0.1229, 0.9372], ["O", 0.1602, 0.8027, 0.6032], ["O", 0.6156, 0.9674, 0.8299], ["O", 0.1396, 0.0596, 0.7351], ["O", 0.3695, 0.8336, 0.9747], ["O", 0.2348, 0.0153, 0.6569], ["O", 0.6992, 0.5163, 0.8194], ["O", 0.6181, 0.9656, 0.7568], ["Al", 0.1051, 0.9436, 0.6232], ["Al", 0.3273, 0.7398, 0.6055], ["O", 0.7666, 0.7679, 0.9029], ["Al", 0.8788, 0.8436, 0.9298], ["O", 0.2514, 0.2466, 0.8787], ["O", 0.5916, 0.5694, 0.8959], ["O", 0.9112, 0.5351, 0.8693], ["Al", 0.6568, 0.666, 0.4884], ["O", 0.4547, 0.1554, 0.7554], ["O", 0.9074, 0.1262, 0.7606], ["Ge", 0.8135, 0.5987, 0.6394], ["Ge", 0.4363, 0.3736, 0.648], ["O", 0.0927, 0.1615, 0.9953], ["O", 0.7367, 0.7752, 0.46], ["O", 0.8476, 0.1112, 0.8706], ["O", 0.5831, 0.2897, 0.9556], ["Ge", 0.3919, 0.0193, 0.6343], ["O", 0.4472, 0.1799, 0.5143], ["O", 0.485, 0.6906, 0.5885], ["O", 0.5825, 0.5834, 0.4489], ["O", 0.9559, 0.1533, 0.6779], ["O", 0.4201, 0.0749, 0.8327], ["O", 0.5613, 0.7996, 0.6973], ["O", 0.3527, 0.0987, 0.5899], ["O", 0.5861, 0.7173, 0.9645], ["O", 0.3026, 0.4042, 0.5273], ["O", 0.2453, 0.4324, 0.7777], ["O", 0.3198, 0.4309, 0.6158], ["O", 0.776, 0.551, 0.5017], ["Ge", 0.1159, 0.4786, 0.7515], ["Ge", 0.0922, 0.2832, 0.6823], ["O", 0.2648, 0.6428, 0.5645], ["O", 0.6069, 0.0634, 0.9779], ["O", 0.328, 0.9406, 0.5216], ["Al", 0.8359, 0.6397, 0.5435], ["Al", 0.5462, 0.0879, 0.7913], ["Ge", 0.431, 0.0526, 0.5445], ["Ge", 0.0601, 0.0833, 0.7811], ["Ge", 0.2679, 0.1222, 0.8446], ["Al", 0.6353, 0.9542, 0.7021], ["O", 0.568, 0.7366, 0.7867], ["O", 0.4234, 0.0044, 0.916], ["O", 0.3594, 0.6146, 0.9211], ["O", 0.8016, 0.4619, 0.6658], ["Al", 0.4629, 0.2906, 0.7306], ["O", 0.2, 0.7966, 0.9063], ["O", 0.3586, 0.664, 0.6545], ["Ge", 0.6682, 0.8596, 0.7952], ["Ge", 0.2594, 0.4774, 0.57], ["O", 0.2146, 0.9894, 0.8667]]}, "definitions": "The barrier for holes is the channel's valence edge less the insulator's, and that for electrons is the insulator's conduction edge less the channel's. By our own rule, the glass's valence edge passes over one filled level for every 20 anions, which in oxides usually puts it 0.2 to 0.7 eV under the highest, and with nitrogen can put it further. Its conduction edge passes over up to as many empty levels that are spread over fewer than ten atoms.", "run_times": ["r²SCAN and HSE06 on the channel's crystal in our DFT code (8 atoms): 26 s on 16 vCPUs (Intel Xeon).", "melt, quench and vibrations of the glass with PET-MAD, 6 runs (116 atoms): 2,377 to 3,209 s each on 4 vCPUs (AMD EPYC).", "r²SCAN relaxation of the glass in our DFT code, 6 runs (116 atoms): 170 to 387 s each on 16 vCPUs (AMD EPYC, Intel Xeon).", "levels of the glass in our DFT code, once with HSE06 and twice with dielectric-dependent PBE0, 6 runs (116 atoms): 204 to 743 s each on 16 vCPUs (AMD EPYC, Intel Xeon).", "melt and quench of the insulator on the channel with PET-MAD, 10 runs (239 atoms): 960 to 1,611 s each on 16 vCPUs (AMD EPYC, Intel Xeon).", "r²SCAN relaxation of the stack in our DFT code, 10 runs (239 atoms): 114 to 438 s each on 16 vCPUs (AMD EPYC, Intel Xeon)."]}